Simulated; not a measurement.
{"formula": "Ti2In5", "space_group": "P4/mbm", "property": "electric field gradients and quadrupole couplings", "method": {"name": "r²SCAN", "program": "dft", "known_error": "In our tests on 74 crystals, none a known magnet or with a U, 83 quadrupole couplings lay typically 10% from the measured ones, but small ones can be far off, and in four salts with nearly degenerate d orbitals Fe's Mössbauer splittings were mostly 1.6 to 3 times too large."}, "notes": ["The gradients are for atoms at rest. Vzz is the tensor's principal value of largest size. A coupling is the size of eQVzz/h, for the isotope's tabulated quadrupole moment Q (Stone, IAEA, INDC(NDS)-0833, 2021). A site's number counts its element's sites in the structure's order.", "Spin–orbit coupling is left out, which can move the gradients at and beside In. In our tests it moved some heavy elements' by next to nothing, and Bi's in Bi₂Se₃ by over half.", "The gradients are those of the magnetic state, whose order, uneven filling of the orbitals or slight distortion can give a site a gradient or an asymmetry that the structure's symmetry forbids. Where it makes a site's atoms differ, the largest is given. An NQR line leaves out the hyperfine field of that order, which would split it.", "The remaining notes are on the crystal's structure and ground state.", "r²SCAN can give a metal moments that are too large, or that the real one lacks, and can choose the wrong order."], "caution": "Some of these results are doubtful; see the notes after them.", "structure": {"cell": {"a": 10.026, "c": 3.004}, "sites": [["Ti", "4g", 0.1798, 0.6798, 0], ["In", "2c", 0, 0.5, 0.5], ["In", "8j", 0.064, 0.207, 0.5]], "relaxed_in": "r²SCAN", "starting_structure": "a measured one from the Crystallography Open Database"}, "values": {"sites": {"Ti": {"Vzz_1e21_V_per_m2": 2.09, "asymmetry": 0.79, "isotope": "49Ti", "quadrupole_coupling_size_MHz": 12.5, "highest_NQR_line_MHz": 2.5}, "In1": {"Vzz_1e21_V_per_m2": -15.1, "asymmetry": 0.92, "Vzz_axis": "at right angles to c", "isotope": "115In", "quadrupole_coupling_size_MHz": 282, "highest_NQR_line_MHz": 43.6}, "In2": {"Vzz_1e21_V_per_m2": 13.5, "asymmetry": 0.96, "Vzz_axis": "at right angles to c", "isotope": "115In", "quadrupole_coupling_size_MHz": 253, "highest_NQR_line_MHz": 38.8}}}, "ground_state": {"method": "r²SCAN", "program": "dft", "energy_above_hull_meV_per_atom": 0, "magnetic_order": "antiferromagnetic"}, "notes_on_the_results": {"notes": ["By Löwdin's projections, In1's p orbital along the axis of Vzz holds 0.90 electrons, and the two across it 0.66 each on average; In2's p orbital along the axis of Vzz holds 0.60 electrons, and the two across it 0.79 each on average. These counts move charge from anions to cations, so they compare only between sites with like neighbours, and to about 0.03 electron. They can explain a change of tens of percent in a gradient, but no smaller one.", "At Ti, a coarser mesh of k-points may change the gradient by up to a quarter, or by 0.04 × 10²¹ V/m² where it is small.", "Where the asymmetry is near 1, Vzz's sign and axis say little."]}, "run_times": {"this_property": ["r²SCAN single point with electric field gradients, 2 runs (14 atoms, spin-polarised): 57 s (288 k-points) and 2.2 min (650 k-points) on 16 vCPUs.", "r²SCAN single point (14 atoms, 288 k-points, spin-polarised): 74 s on 16 vCPUs (AMD EPYC).", "Together these used 70 vCPU-minutes."]}}